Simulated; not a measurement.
{"formula": "CaPdCu4", "space_group": "F-43m", "property": "optical response and colour of a metal", "method": {"name": "r²SCAN", "program": "dft", "known_error": "In our tests on 21 metals, its reflectance near 633 nm missed the measured one by 4 percentage points in the median, but by 19 to 28 in copper, TiN and AuAl₂, and in an earlier test by 38 in VN."}, "notes": ["The spectrum is that of independent particles, without local fields or spin–orbit coupling. The free electrons' damping isn't calculated, but taken as 0.1 eV. The transitions between bands are smeared by 0.1 eV, and their lifetimes, which would smooth peaks and dips, are left out.", "A reflectance is a flat surface's at normal incidence, and the colour is that of its mirror reflection in daylight. They and ε are means over polarisations. The film is free-standing and has that mean ε, and the sunlight is AM1.5G. The sphere is far smaller than the wavelength, and a value for a range is a mean over photon energy.", "r²SCAN puts the filled d bands of Cu too high, so any transitions from them begin too low, in a true metal by some tenths of an eV.", "The lowest plasmon is taken as the first energy at which ε₁ rises through zero with an ε₂ under 2, or under 5 if that zero is sharp. The strongest peak of energy loss can lie far higher. Over 8 eV ε₁ often grazes zero, so the plasmon can be many eV wide, and another zero could have counted. Its energy hasn't been tested against measurement."], "structure": {"cell": {"a": 7.017}, "sites": [["Ca", "4a", 0, 0, 0], ["Pd", "4c", 0.25, 0.25, 0.25], ["Cu", "16e", 0.6242, 0.6242, 0.6242]], "relaxed_in": "r²SCAN", "starting_structure": "a calculated one from the Alexandria database"}, "values": {"unscreened_plasma_energy_of_free_electrons_eV": 4.98, "lowest_plasmon_eV": 9.08, "interband_onset_eV": 0.4, "reflectance_percent": {"450 nm": 55, "550 nm": 57, "633 nm": 61, "650 nm": 62}, "permittivity_at_633_nm": {"ε1": -7.3, "ε2": 14}, "interband_ε2": {"0.5 eV": 4.6, "0.75 eV": 47, "1 eV": 89, "1.25 eV": 39, "1.5 eV": 18, "2 eV": 14, "3 eV": 10, "5 eV": 5.4}, "plasmonic_quality_−ε1/ε2_at_633_nm": 0.52, "colour_CIELAB": {"L*": 80, "a*": 2, "b*": 1, "C*": 3}, "sunlight_absorbed_by_an_opaque_piece_percent": 33, "daylight_through_a_10_nm_film_percent": 30, "absorption_of_a_small_sphere_in_water_um2_per_um3": {"400 to 700 nm": 20, "700 to 1350 nm": 3.8}, "mean_interband_ε2_from_800_to_2500_nm": 45}, "ground_state": {"method": "r²SCAN", "program": "dft", "energy_above_hull_meV_per_atom": 44, "magnetic_order": "none"}, "notes_on_the_results": {"notes": ["The mean ε₁ first rises through zero at 0.58 eV, but with an ε₂ of 25 that is too damped to count as a plasmon. The lowest zero that is sharp, or has little loss, is the plasmon at 9.08 eV.", "Up to 8 eV, the mean ε₂ of the transitions between bands has local peaks of 93 at 1.0 eV and 6.9 at 5.3 eV. It first reaches 1 at 0.40 eV. A clear window, in which it stays under 1 just above the plasmon, is looked for only where the plasmon lies under 5 eV.", "Between 0.5 and 5 eV, a small sphere of it in water absorbs with its most prominent peak at 4.05 eV, where its cross-section for each volume is 106 μm² per μm³ and ε is −2.6 + 3.9i. The sphere's plasmon needs ε₁ near −3.5 and a small ε₂."]}, "run_times": {"this_property": ["r²SCAN single point with independent-particle optics (6 atoms, 9×9×9 k-mesh, 91 bands, k·p interpolation between the k-points): 42 s on 4 vCPUs (Intel Xeon)."]}}